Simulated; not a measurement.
{"formula": "K2NaLiTe2", "space_group": "Ibam", "property": "relaxed structure and formation energy", "method": {"name": "r²SCAN+rVV10", "program": "dft"}, "notes": ["A learned potential took the relaxation's first steps, and DFT finished it. No distortion of lower symmetry was looked for, except any that an order of spins or orbitals brings, so the crystal may be unstable against one.", "The values with spin–orbit coupling rest on a further run, with no atom moved. All the others leave it out.", "The hull is built from a list of measured and predicted phases of these elements, in the same method. Most of those were relaxed by a learned potential and then loosely by DFT, which in a few left the potential's cell as it was.", "The formation energy is relative to bcc K, bcc Na, bcc Li and trigonal Te.", "Our list of phases has no other structure of this formula, so none was compared.", "The gap in r²SCAN+rVV10 is typically 20 to 30% too narrow, by our tests.", "With spin–orbit coupling a gap in r²SCAN+rVV10 is usually too narrow, so it needn't be nearer the real one than the gap without."], "values": {"formation_energy_eV_per_atom": -1.218, "energy_above_hull_meV_per_atom": 16, "cohesive_energy_eV_per_atom": 2.82, "band_gap_eV": 2.84, "gap_is_direct": true, "least_direct_gap_eV": 2.84, "density_g_per_cm3": 3.16, "volume_Å3_per_atom": 31.86, "magnetic_order": "none", "formation_energy_with_spin_orbit_eV_per_atom": -1.212, "band_gap_with_spin_orbit_eV": 2.6, "least_direct_gap_with_spin_orbit_eV": 2.6, "dimensions_of_bonding": 3, "is_polar": false, "nearest_neighbours_Å": {"Li–Te": 2.9, "Na–Te": 3.06, "K–Te": 3.52}, "neighbours": {"K": "5 Te at 3.52 to 3.75 Å, 2 Na at 3.64 Å and 2 Li at 3.66 Å [1 more Te at 4.37 Å]", "Na": "4 Te at 3.06 Å [NaTe₄ tetrahedron, angles 104 to 114°]", "Li": "4 Te at 2.90 Å [LiTe₄ tetrahedron]", "Te": "2 Li at 2.90 Å, 2 Na at 3.06 Å and 5 K at 3.52 to 3.75 Å"}, "shortest_distances_of_other_pairs_Å": {"Na–Na": 3.47, "Li–Li": 3.47, "Na–Li": 3.49}, "lowest_mixture_of_other_formulas": [{"formula": "KLiTe", "space_group": "P4/nmm", "share_of_atoms": 0.5, "formation_energy_eV_per_atom": -1.26, "structure_is_from": "the Materials Project"}, {"formula": "KNaTe", "space_group": "Pnma", "share_of_atoms": 0.5, "formation_energy_eV_per_atom": -1.207, "structure_is_from": "the Materials Project"}], "energy_above_that_mixture_meV_per_atom": 16}, "structure": {"cell": {"a": 6.986, "b": 15.762, "c": 6.945}, "sites": [["K", "8j", 0.2474, 0.1707, 0], ["Na", "4a", 0, 0, 0.25], ["Li", "4b", 0.5, 0, 0.25], ["Te", "8j", 0.231, 0.3938, 0]], "relaxed_in": "r²SCAN+rVV10", "before_relaxation": {"source": "a calculated one from the Alexandria database", "space_group": "Ibam", "cell": {"a": 7.058, "b": 16.047, "c": 7.008}, "sites": [["K", "8j", 0.2482, 0.1714, 0], ["Na", "4a", 0, 0, 0.25], ["Li", "4b", 0.5, 0, 0.25], ["Te", "8j", 0.2296, 0.3943, 0]]}}, "notes_on_the_results": {"notes": ["Through its 4 Te, Na shares edges with 2 Na and 2 Li, and corners with 4 Li. Through its 4 Te, Li shares edges with 2 Na and 2 Li, and corners with 4 Na. That count leaves out K.", "No moments survive from a start with parallel spins.", "The band gap is direct, at Γ."], "on_the_method": {"known_error": "On compounds with a large volume per atom in our tests, it missed measured formation enthalpies by 0.06 eV per atom and volumes by 1.7% on average. Its competing phases and elements may have used any of our builds. Put on one zero, their energies agreed within 0.13 meV per atom in nine of ten, but about one magnetic run in fifty ended in another state."}}, "run_times": {"relaxation_and_ground_state": ["The learned potential PET-MAD, first guess at the structure, which DFT may not use (12 atoms): 20 s on 4 vCPUs (AMD EPYC).", "r²SCAN+rVV10 single point, 3 runs (12 atoms): from 10 s (16 k-points) to 32 s (32 k-points, spin-polarised) on 4 vCPUs (Intel Xeon), summing to 66 s.", "r²SCAN+rVV10 relaxation (12 atoms, 32 k-points, 5 steps): 10 s on 16 vCPUs (Intel Xeon).", "r²SCAN+rVV10 single point with band energies (12 atoms, 32 k-points, bands at 60 k-points): 9 s on 16 vCPUs (Intel Xeon).", "r²SCAN+rVV10 single point with band energies (12 atoms, 32 k-points, bands at 15 k-points): 18 s on 4 vCPUs (Intel Xeon).", "r²SCAN+rVV10+SOC single point with band energies, 2 runs (12 atoms, 16 k-points): 16 s (bands at 11 k-points) and 21 s (with a search for the band edges over many further k-points) on 16 vCPUs (Intel Xeon).", "Together these used 22 vCPU-minutes."]}}